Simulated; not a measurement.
{"fragment": "CHC(C)C(CH3)CO", "formula": "C6H4O", "face": "Ru(10-15)", "about": "Part of a network of reactions for the thermal atomic layer deposition of Ru on itself. The slab was cut from the crystal at rev-vdW-DF2's lattice (a = 2.711, c = 4.276 Å), and is 7.2 Å thick, with its lowest 50% of atoms held. It has narrow (0001) terraces, between steps of both close-packed sorts. In rev-vdW-DF2's tests of this slab with Cl, CO and an adatom, a finer k-mesh than the energies' moved an energy of adsorption by up to 0.01 eV (0.6%), a wider cell (where the site was the same) by 0.01 eV (0.6%), and more held layers by 0.13 eV (7.0%), where the percentages are of those energies' mean size.", "method": "Plane-wave PAW DFT. rev-vdW-DF2 made the structures and vibrations, from starts that learned potentials proposed, and r²SCAN+rVV10, optB88-vdW and RPBE are single points on those structures. optB88-vdW is close kin to rev-vdW-DF2, so their agreement shows little, and RPBE has no dispersion, so it binds large fragments too weakly. A star marks what is adsorbed. Each fragment is alone in its cell on a clean face, where a film that grows is crowded and rough. Energies are electronic, with no zero-point energy unless they say so. The slab is Ru80, with its lowest 40 atoms held, in a cell of 1.35 nm² by 25 Å, with a dipole correction. Its k-mesh is 2×2 shifted for structures and 3×3 for energies, which are extrapolated from a Gaussian smearing of 0.2 eV. Each energy had a search for lower electronic states. rev-vdW-DF2's also tested for a magnet, and the other methods have spin only where it found one. Free molecules and solids were relaxed in rev-vdW-DF2 too, in cells and meshes of their own, and each method has one cutoff for them and the slab. Atoms count as bonded within 1.22 times the sum of their covalent radii plus 0.1 Å, and hollows of different stacking aren't told apart. Wavenumbers are with the slab held still, so by the reduced mass the stretch of a bond to one of its atoms is too low, by up to about half where that atom is much the lighter.", "search": "The learned potential PET-MAD relaxed 112 starts, which were made by docking it at random sites. It then tried 96 changes to the lowest. Another learned potential relaxed 144 more starts. DFT relaxed 3 of the proposed structures.", "known_errors": ["Against 9 binding energies of H, O and small molecules on Ru, Rh and Ir, derived from measurements, the mean absolute error was 0.33 eV (29% of the mean size) in rev-vdW-DF2, 0.49 (43%) in r²SCAN+rVV10, 0.33 (29%) in optB88-vdW and 0.29 (25%) in RPBE. In rev-vdW-DF2, all of them were too strong. RPBE's error is mostly that of NH₃ and two alkanes, which it binds too weakly or not at all. In rev-vdW-DF2, 7 differences between them of over 0.2 eV (0.61 on average) were 25% off, and 100% had the right sign. So rev-vdW-DF2 missed our pass mark (0.2 eV and 25%, with differences under 50% off and 85% right in sign). Trends between faces are barely tested. No measured case had a halogen, a precursor or a large ligand, or was on Mo or a compound.", "A random 75 early fragments were searched again, about three times as hard and from another seed. In rev-vdW-DF2 that found a state over 0.1 eV lower (3% of a mean formation energy) in 6 of them, by at most 0.8 eV. The larger ones among them had had about 50 to 65 starts on PET-MAD, where later ones have 112."], "first_starts_that_became_something_else_on_PET-MAD": {"CC(C)C(CH3)CO* + H*": 2, "cyclo[C(C(CH3)(CO))CCH]*": 2, "CHCCC(CH3)CO*": 1, "CHCC(CH3)C(C)O*": 1, "others": 1}, "formation_energy_eV": {"reaction": "6 CH4(g) + H2O(g) → CHC(C)C(CH3)CO* + 11 H2(g)", "rev-vdW-DF2": 4.99, "r²SCAN+rVV10": 5.66, "optB88-vdW": 5.04, "RPBE": 7.2, "range": "2.21 eV, 39% of their mean size (0.67 eV without RPBE)", "signs": "agree"}, "in_rev-vdW-DF2": {"bonded": "C to 3 Ru; C to 2 Ru; C to 1 Ru; O to 1 Ru", "bonds_to_the_slab_Å": {"C1–Ru(s)": [1.98, 1.98, 2.03], "C3–Ru(s)": [2.14, 2.15], "C10–Ru(s)": [2.07], "O11–Ru(s)": [2.1]}, "own_bonds_Å": {"C1–C2": 1.45, "C2–C3": 1.43, "C2–C5": 1.41, "C5–C6": 1.5, "C5–C10": 1.43, "C10–O11": 1.29}, "bader_charge_e": -1.25, "bader_charges_e": {"C1": -0.47, "C2": 0.0, "C3": -0.36, "C5": 0.0, "C6": 0.04, "C10": 0.52, "O11": -1.06}, "work_function_eV": {"clean": 4.87, "with_it": 4.72}, "d_band_centre_of_the_bonded_atoms_when_clean_eV": -1.43, "largest_move_of_a_slab_atom_Å": 0.14, "wavenumbers_cm-1": "45 52 131 175 226 247 278 308 396 438 451 527 566 633 657 677 749 840 949 999 1041 1141 1204 1297 1302 1356 1421 1432 1440 2926 2969 2984 3030", "poses_and_their_eV_above_it_on_the_structures_mesh": [["C to 3 Ru; C to 2 Ru; C to 1 Ru; O to 1 Ru", 0.0], ["C to 3 Ru; C to 1 Ru (×2); C to 2 Ru; O to 1 Ru", 0.33], ["C to 3 Ru; C to 1 Ru (×3); C to 2 Ru; O to 2 Ru", 0.51]], "structure_Å": "C1 0.00 0.00 -0.13; C2 0.47 -0.15 1.23; C3 1.86 0.14 1.40; H4 2.27 0.14 2.42; C5 -0.56 -0.61 2.08; C6 -0.40 -0.97 3.52; H7 -1.37 -0.99 4.04; H8 0.26 -0.26 4.04; H9 0.06 -1.97 3.63; C10 -1.78 -0.79 1.37; O11 -2.86 -1.32 1.85; Ru(s) 0.25 1.43 -1.48; Ru(s) 0.56 -1.39 -1.50; Ru(s) -1.89 -0.26 -0.63; Ru(s) 2.58 1.54 -0.06; Ru(s) 2.87 -1.05 -0.07; Ru(s) -3.83 -1.81 0.05"}, "run_times": ["a search for a fragment's poses with the learned potential PET-MAD (91 atoms): 1,078 s on 16 vCPUs (Intel Xeon).", "relaxations with a learned potential, and not DFT (91 atoms): 34 s on one shared H100.", "rev-vdW-DF2 relaxation of a slab, 4 runs (80 to 91 atoms): 45 to 756 s each on 16 vCPUs (AMD EPYC, Intel Xeon).", "rev-vdW-DF2 single point on a slab, with a search for lower electronic states, 3 runs (80 to 91 atoms): 31 to 500 s each on 16 vCPUs (AMD EPYC).", "r²SCAN+rVV10 single point on a slab, with a search for lower electronic states, 2 runs (80 to 91 atoms): 170 to 567 s each on 16 vCPUs (AMD EPYC, Intel Xeon).", "optB88-vdW single point on a slab, with a search for lower electronic states, 2 runs (80 to 91 atoms): 45 to 81 s each on 16 vCPUs (AMD EPYC).", "RPBE single point on a slab, with a search for lower electronic states, 2 runs (80 to 91 atoms): 39 to 86 s each on 16 vCPUs (AMD EPYC).", "rev-vdW-DF2 force constants of an adsorbate by finite differences in the DFT code, 2 runs (91 atoms): 653 to 961 s each on 16 vCPUs (AMD EPYC)."]}